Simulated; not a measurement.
{"formula": "Sb2(SO4)3", "space_group": "P2_1/c", "property": "point defect", "of": {"defect": "Sn on Sb's site", "site": ["Sb", "4e", 0.1223, 0.1969, 0.4429]}, "method": {"name": "HSE06 supercell at one k-point, with the atoms held where r²SCAN left them after a search in PBEsol, and corrected for its size", "program": "VASP 6.6.1, with our DFT code for the band gap and the permittivities, and pydefect 0.10.1 for the correction"}, "notes": ["Only the nearest neighbours are listed, so longer bonds may be left out.", "The remaining notes are on the crystal's structure and ground state.", "The gap in r²SCAN is typically 20 to 30% too narrow, by our tests.", "With spin–orbit coupling a gap in r²SCAN is usually too narrow, so it needn't be nearer the real one than the gap without."], "caution": "Some of these results are doubtful; see the notes after them.", "values": {"host_band_gap_eV": 5.58, "stable_charges": [1, -1], "transition_levels": [{"charges": "+1/-1", "above_valence_band_eV": 1.92, "below_conduction_band_eV": 3.66}]}, "structure": {"cell": {"a": 13.169, "b": 4.822, "c": 17.804, "beta": 126.43}, "sites": [["Sb", "4e", 0.1223, 0.1969, 0.4429], ["Sb", "4e", 0.3487, 0.0552, 0.7793], ["S", "4e", 0.1625, 0.6297, 0.6091], ["S", "4e", 0.1779, 0.6759, 0.3306], ["S", "4e", 0.4419, 0.0574, 0.6123], ["O", "4e", 0.0524, 0.5058, 0.5981], ["O", "4e", 0.0948, 0.5537, 0.2387], ["O", "4e", 0.1551, 0.5606, 0.3989], ["O", "4e", 0.1361, 0.5912, 0.0705], ["O", "4e", 0.1702, 0.5248, 0.8338], ["O", "4e", 0.2072, 0.057, 0.0666], ["O", "4e", 0.2712, 0.641, 0.7112], ["O", "4e", 0.3128, 0.5882, 0.3714], ["O", "4e", 0.3184, 0.0663, 0.5193], ["O", "4e", 0.4339, 0.5474, 0.1851], ["O", "4e", 0.4701, 0.1115, 0.3938], ["O", "4e", 0.4849, 0.1422, 0.1313]], "relaxed_in": "r²SCAN", "starting_structure": "a calculated one from the Open Quantum Materials Database"}, "ground_state": {"method": "r²SCAN", "program": "our DFT code", "energy_above_hull_meV_per_atom": 0, "magnetic_order": "none"}, "notes_on_the_results": {"notes": ["Charges from +1 to −1 were calculated, in a supercell of 136 atoms whose images lie 9.6 Å apart. There, at one mean-value k-point, away from Γ, VASP relaxed ten defect structures with PBEsol, and then, with r²SCAN, the best at each charge that the defect held. A relaxation stops, often at its first step in the second functional, once it is predicted to gain under 4 meV more in the first or 8 meV in the second, and that gain is counted. One that runs out of steps may have up to 50 meV left. The size correction (after Kumagai and Oba) uses a static permittivity of 17 to 26 by axis. Of two sites it is on the one that is lowest at a charge of −1, by 0.06 eV in PBEsol. Its other charges were started only there, and on another site its levels may differ.", "VASP then ran HSE06 on three of the defect's structures and on the perfect cell, with the atoms held. Those are the states that were stable in r²SCAN or might become so, and the hybrid hasn't tested any other charge. The valence-band top is the perfect cell's highest level, moved by r²SCAN's step from its k-point to the true top, and the gap of 5.6 eV is HSE06's by our DFT code. These values leave out spin–orbit coupling, which narrows the ground state's gap by 0.11 eV.", "As the Fermi level rises through the gap, the defect's charge goes from +1 to −1. (+1/−1) lies 1.92 eV above the valence-band top and 3.66 eV below the conduction-band bottom. It takes more than one electron at once (negative U), and there the charge 0 lies 0.20 eV higher.", "Counting from the valence-band top, the study from r²SCAN's energies, in the same gap, has (+1/−1) at 1.96 eV.", "At a charge of −1, it has 6 O at 2.28 to 2.67 Å, where Sb had 6 O at 2.07 to 2.60 Å. At a charge of +1, it has 7 O at 2.02 to 2.42 Å, where Sb had 4 O at 2.07 to 2.43 Å, and 2 O atoms have moved 0.6 to 0.8 Å towards the defect's site.", "HSE06 often makes so wide a gap too narrow, by a few tenths of an eV or, in the widest, by over 2 eV, so levels may lie further from one edge or both than is given, and one just inside the true gap may be missed.", "The remaining notes are on the crystal's structure and ground state.", "The ground state's band edges weren't searched for again with spin–orbit coupling, so its gap with that may be too wide."], "on_the_method": {"known_error": "Twenty donors' levels were 0.13 eV from measured ones on average, but the eight deeper than 0.1 eV were 0.3 off and the worst 1.2."}}, "run_times": {"this_property": ["Our DFT code, r²SCAN single point (68 atoms, 12 k-points): 13 s on 16 vCPUs (AMD EPYC).", "Our DFT code, HSE06 single point with band energies (68 atoms, 8 k-points, bands at 1 k-point): 5.2 min on 32 vCPUs (AMD EPYC).", "Our DFT code, r²SCAN single point with band energies (68 atoms, 30 k-points, bands at 4 k-points): 21 s on 16 vCPUs (AMD EPYC).", "Our DFT code, r²SCAN DFPT Γ-point phonons, permittivity and Born charges with their ground state (68 atoms, 12 k-points, further k-points of its own for the field's response): 7.2 min on 16 vCPUs (AMD EPYC).", "pydefect, finite-size charge corrections, 11 runs: 2 to 3 s each on 4 vCPUs, summing to 28 s.", "Its runs, timed or not, include those on the perfect crystal, and the semilocal search for the defect's structures."]}}